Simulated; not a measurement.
{"film": "amorphous In–Zn oxide (In:Zn = 1:2)", "defect": "one H in an oxygen vacancy", "method": "Plane-wave PAW DFT in VASP 6.6.1, with the potentials In_d, Ga_d_GW, Zn, O and H, at 450 eV, in a periodic amorphous cell of about 72 metal atoms, made self-consistent at the one k-point (¼, ¼, ¼). Each run begins with a rough one in PBEsol, which in a charged cell gives a BRMIX warning, as it starts from neutral atoms. Every run is a single point at a structure that r²SCAN relaxed in our DFT code, in a cell that a learned potential had quenched. A defect's structure is a minimum from a search about one site. It needn't be the lowest there, nor its charge the stable one. The cell has one defect for about 100 O, and a uniform background cancels any charge. Its O are matched to the perfect film's by the least movement, which also names any vacant site, and a distance from the defect is from the nearest of that site and its H. r²SCAN and LAK are meta-GGAs, and HSE06 is a screened hybrid. A quadrupole coupling, as NMR sees it, is C_Q = eQV_zz/h, where V_zz is the largest principal value in size of the electric field gradient at the nucleus, with the atoms at rest and no spin. η is that tensor's asymmetry, from 0 to 1, and near 1 the sign of C_Q means little. Q is 2.85783 for ²H, −25.58 for ¹⁷O, 772 for ¹¹⁵In, 107 for ⁷¹Ga and 122 for ⁶⁷Zn, in mb (Pyykkö, Mol. Phys. 116, 1328, 2018), the last good to 8%. The cores are frozen, so their polarisation is left out. The atoms described are any H, any hydroxyl's O, the nearest metal to any H on metal and, where electrons are trapped, the nearby metal or pair of metals whose spheres gain most s electrons in r²SCAN. Beside an H, those must also match the metals that hold the electrons in our DFT code. If that leaves no O or no metal, the most changed one is added, which is that within 4 Å whose 1s level the defect moves most, up or down. In, Ga and Zn count as bonded to O within 2.65, 2.35 and 2.5 Å, and to H within 2.45, 2.2 and 2.25, and H to O within 1.3.", "film's_making": "The film is modelled by 7 cubic, periodic and stoichiometric cells of 156 atoms, with no surface and no hydrogen of their own. A learned potential cooled each from a melt, at 10 K/ps from 1,900 to 700 K, at no pressure. 1 more of this film's cells was dropped for beginning to crystallise. r²SCAN relaxed the cells to zero pressure, though a cube keeps a shear stress of about 1 GPa, and aged them: it put a vacancy (neutral, and +2) or a proton at each O, or a hydride beside each metal atom, relaxed, undid that and relaxed again, and kept any form that was over 0.04 eV lower with no O–O or metal–metal bond. A wider search can still find lower ones. A sputtered or ALD film isn't made so, and its structure may differ.", "known_errors": "Against PySCF's r²SCAN with all electrons in 11 small molecules, the gradients at In, Ga and Zn were on average 10 to 12% too small with the usual potentials, and 2 to 4% with semicore ones, which free the next s and p shells. With either they were about 4% too small at O, and 3% too large at H. In four cells of amorphous InGaZnO₄, semicore potentials raised In's by 10%, Ga's by 9% and Zn's by 4%. No value here is corrected for that. In five defects' cells with the usual potentials, a cutoff of 600 eV or four k-points moved an element's in r²SCAN by under 1% on average. No larger cell was tried, and no second code has repeated a film.", "lab_check": "Against seven measured couplings of Zn, Ga and O in crystalline oxides and hydroxides, r²SCAN's median miss was 20%, which misses our bar of 15%, LAK's 20% and HSE06's 18%. r²SCAN's were 20 to 26% too small at three Ga, 43% at the one Zn, and up to 17% too large at three O. With semicore potentials, which we tried afterwards, its median miss was 18%. We found none at In or H, or in a film.", "series": "Quadrupole couplings: single H atoms in oxygen vacancies in amorphous In–Zn oxide (In:Zn = 1:2)", "cell": {"name": "cell 3, site 80, from a later search", "atoms_with_no_defect": "In24 Zn48 O84", "side_Å": 12.44, "film's_density_g/cm³": 6.17}, "charge": "−1", "hydrogen_is": "H on metal", "metals_about_the_vacant_site_in_the_perfect_film": "Zn4", "atoms_within_4_Å_of_the_defect_or_described_below,_by_their_numbers_in_this_cell,_xyz_in_Å": "the vacant site: 0.09 2.89 0.35; H 155: 0.00 0.00 0.00; Zn 32: 1.16 2.52 1.26; Zn 71: -0.94 4.00 0.84; Zn 70: 1.60 -0.48 0.41; Zn 56: -0.54 1.64 -0.73; Zn 41: 1.21 4.42 -0.93; O 114: 0.30 3.04 -2.15; O 143: 2.64 3.08 -0.25; O 100: -0.82 0.50 -2.48; O 117: 2.22 0.33 -1.44; O 154: 1.61 0.76 2.05; O 97: -2.45 1.33 -0.08; O 87: -0.94 5.17 -0.90; Zn 48: -1.58 -2.38 0.69; Zn 29: 0.99 -0.34 -2.76; O 86: 1.72 3.70 2.82; O 152: -0.71 -1.77 2.43; O 121: -1.81 -2.23 -1.23; Zn 62: 2.10 2.16 -1.99; In 11: -2.66 -0.28 -1.75; O 144: 1.80 -2.51 0.82; Zn 64: -2.67 0.57 1.72; O 104: -0.71 5.59 2.06; Zn 39: 0.59 -0.46 3.22; O 120: 1.56 5.92 0.33; O 113: -2.89 4.33 1.20; Zn 50: 1.24 5.55 2.21; Zn 43: -0.29 -2.81 -2.37; O 77: -3.15 -1.32 1.39; Zn 45: -0.83 4.59 -2.88; Zn 26: -3.66 2.98 0.03; O 85: 1.48 -2.20 -2.73; O 131: 3.70 -0.57 0.72; Zn 66: 1.84 -3.39 -0.85", "about_this_form": ["In r²SCAN this form's highest filled level lies over the conduction edge or within 0.3 eV of it, so in a larger cell the band may take its electrons.", "Its H is bonded as at charge +1, and metals nearby trap the two further electrons. Except in Ga-rich films with no In, such forms nearly always lie over their site's form at +1 in HSE06, even with the Fermi level at the conduction edge."], "nuclei": [{"nucleus": "²H of atom 155", "is": "an H on metal", "neighbours_(and_how_many_O_each_metal_has)": "Zn at 1.72 Å (4 O), Zn at 1.87 Å (3 O); nearest O at 2.65 and 2.66 Å", "C_Q_MHz": {"r²SCAN": 0.043, "LAK": 0.044, "HSE06": 0.045}, "η": {"r²SCAN": 0.35, "LAK": 0.34, "HSE06": 0.36}}, {"nucleus": "¹⁷O of atom 117", "is": "the most changed O within 4 Å", "neighbours_(and_how_many_O_each_metal_has)": "Zn at 1.91 Å (4 O), Zn at 1.92 Å (4 O), Zn at 1.92 Å (4 O), Zn at 2.10 Å (4 O)", "from_the_defect_Å": 2.66, "in_the_perfect_film": "Zn at 1.95 Å (4 O), Zn at 1.97 Å (4 O), Zn at 2.00 Å (4 O), Zn at 2.02 Å (4 O)", "moved_from_there_Å": 0.2, "in_the_perfect_film_in_r²SCAN": {"C_Q_MHz": 2.59, "η": 0.74}, "C_Q_MHz": {"r²SCAN": 2.07, "LAK": 1.91, "HSE06": 2.18}, "η": {"r²SCAN": 0.89, "LAK": 0.91, "HSE06": 0.87}}, {"nucleus": "⁶⁷Zn of atom 70", "is": "the nearest metal to an H on metal", "neighbours": "O at 2.06, 2.08, 2.10 and 2.12 Å; H at 1.72 Å; nearest metal Zn at 2.93 Å", "from_the_defect_Å": 1.72, "in_the_perfect_film": "O at 1.94, 1.95, 2.02 and 2.02 Å; nearest metal Zn at 2.80 Å", "moved_from_there_Å": 0.33, "in_the_perfect_film_in_r²SCAN": {"C_Q_MHz": 16.3, "η": 0.72}, "C_Q_MHz": {"r²SCAN": -12.2, "LAK": -12.9, "HSE06": -12.9}, "η": {"r²SCAN": 0.3, "LAK": 0.29, "HSE06": 0.28}}, {"nucleus": "⁶⁷Zn of atom 32", "is": "a metal with a share of the trapped electrons", "neighbours": "O at 1.98, 2.03 and 2.19 Å; nearest metal Zn at 2.60 Å", "from_the_defect_Å": 1.46, "in_the_perfect_film": "O at 1.93, 1.94, 2.01 and 2.06 Å; nearest metal Zn at 2.97 Å", "moved_from_there_Å": 0.54, "s_electrons_gained_in_r²SCAN": 0.07, "in_the_perfect_film_in_r²SCAN": {"C_Q_MHz": -14.5, "η": 0.69}, "C_Q_MHz": {"r²SCAN": 15.0, "LAK": -15.7, "HSE06": -16.1}, "η": {"r²SCAN": 0.96, "LAK": 0.99, "HSE06": 0.98}}], "other_atoms_within_4_Å": {"columns": "the atom (and its neighbours), its distance from the defect in Å, C_Q in MHz in the perfect film in r²SCAN, the same here in r²SCAN, LAK and HSE06, and η here in r²SCAN", "rows": ["Zn 71 (3 O, was 4 O) 1.59 -26.3 -16.5 -17.8 -18.2 0.21", "Zn 56 (3 O and 1 H, was 4 O) 1.77 43.5 11.8 12.3 12.2 0.32", "Zn 41 (5 O, was 6 O) 2.29 10.2 -20.2 -20.5 -20.7 0.73", "O 114 (Zn4, was Zn5) 2.51 -2.75 2.64 2.55 2.73 0.92", "O 143 (InZn3) 2.63 -3.17 -4.16 -3.89 -4.35 0.60", "O 100 (InZn3) 2.65 -2.19 -2.39 -2.18 -2.62 0.36", "O 154 (Zn4) 2.72 -2.60 -2.37 -2.29 -2.45 0.80", "O 97 (InZn3) 2.79 2.53 1.62 1.62 1.66 0.51", "O 87 (Zn5) 2.80 2.53 -1.77 -1.72 -1.86 0.58", "Zn 48 (4 O) 2.94 35.2 34.5 35.3 34.7 0.21", "Zn 29 (4 O) 2.95 13.2 13.7 13.8 14.2 0.74", "O 86 (InZn3) 3.07 -2.84 -3.14 -3.06 -3.32 0.26", "O 152 (In2Zn2) 3.08 -1.92 2.08 2.00 2.10 0.97", "O 121 (In2Zn2) 3.13 -1.60 -1.48 -1.39 -1.62 0.44", "Zn 62 (4 O) 3.17 -12.7 15.5 15.9 16.0 0.61", "In 11 (6 O) 3.20 184 152 151 159 0.41", "O 144 (In2Zn2) 3.20 2.92 -2.44 -2.32 -2.57 0.95", "Zn 64 (4 O) 3.23 34.6 35.2 36.0 35.5 0.21", "O 104 (InZn3) 3.29 3.51 3.23 3.12 3.35 0.65", "Zn 39 (4 O) 3.31 19.8 22.8 23.4 23.3 0.48", "O 120 (InZn3) 3.36 -1.58 -1.35 -1.25 -1.52 0.46", "O 113 (In2Zn2) 3.41 1.34 1.83 1.71 1.96 0.72", "Zn 50 (4 O) 3.44 -6.0 -6.2 -6.4 -6.4 0.73", "Zn 43 (4 O) 3.69 -19.7 -20.6 -20.8 -21.7 0.29", "O 77 (InZn3) 3.69 -1.73 -1.40 -1.39 -1.40 0.88", "Zn 45 (4 O, was 5 O) 3.76 -12.1 -13.1 -13.4 -13.6 0.46", "Zn 26 (4 O) 3.76 11.7 13.2 13.5 13.6 0.48", "O 85 (Zn4) 3.81 2.17 2.36 2.33 2.39 0.23", "O 131 (InZn3) 3.81 2.83 2.69 2.53 2.87 0.91", "Zn 66 (4 O) 3.95 -26.1 -29.6 -30.0 -31.0 0.86"]}, "run_times": ["r²SCAN ground state, with core levels and field gradients, in VASP, 2 runs (156 atoms): 622 to 632 s each on 16 vCPUs (AMD EPYC).", "LAK ground state, with core levels and field gradients, in VASP (156 atoms): 795 s on 16 vCPUs (Intel Xeon).", "HSE06 ground state, with core levels and field gradients, in VASP (156 atoms): 2,321 s on 16 vCPUs (Intel Xeon)."]}